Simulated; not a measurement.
{"formula": "BaAl2Se4", "space_group": "P4/nbm", "property": "electric field gradients and quadrupole couplings", "method": {"name": "r²SCAN+rVV10", "program": "dft", "known_error": "In our tests on 74 crystals, 83 quadrupole couplings of various elements lay typically 10% from the measured ones, and within 25% four times in five, though small ones can be far off."}, "notes": ["The gradients are for atoms at rest. Vzz is the tensor's principal value of largest size. A coupling is the size of eQVzz/h, for the isotope's tabulated quadrupole moment Q (Stone, IAEA, INDC(NDS)-0833, 2021). A site's number counts its element's sites in the structure's order.", "The remaining notes are on the crystal's structure and ground state.", "The gap in r²SCAN+rVV10 is typically 20 to 30% too narrow, by our tests."], "values": {"sites": {"Ba": {"Vzz_1e21_V_per_m2": 6.08, "asymmetry": 0.0, "isotope": "137Ba", "quadrupole_coupling_size_MHz": 34.7, "highest_NQR_line_MHz": 17.4}, "Al1": {"Vzz_1e21_V_per_m2": -0.54, "asymmetry": 0.0, "Vzz_axis": "along c", "isotope": "27Al", "quadrupole_coupling_size_MHz": 1.91, "highest_NQR_line_MHz": 0.572}, "Al2": {"Vzz_1e21_V_per_m2": -0.7, "asymmetry": 0.0, "Vzz_axis": "along c", "isotope": "27Al", "quadrupole_coupling_size_MHz": 2.47, "highest_NQR_line_MHz": 0.741}, "Se": {"Vzz_1e21_V_per_m2": -13.0, "asymmetry": 0.39}}}, "structure": {"origin_choice": 2, "cell": {"a": 8.033, "c": 6.176}, "sites": [["Ba", "2a", 0.25, 0.25, 0], ["Al", "2c", 0.75, 0.25, 0], ["Al", "2d", 0.75, 0.25, 0.5], ["Se", "8m", 0.0884, 0.9116, 0.2503]], "relaxed_in": "r²SCAN+rVV10", "starting_structure": "a calculated one from the Open Quantum Materials Database"}, "ground_state": {"method": "r²SCAN+rVV10", "program": "dft", "energy_above_hull_meV_per_atom": 0, "magnetic_order": "none"}, "notes_on_the_results": {"notes": ["By Löwdin's projections, Al1's p orbital along the axis of Vzz holds 0.54 electrons, and the two across it 0.58 each on average; Al2's p orbital along the axis of Vzz holds 0.54 electrons, and the two across it 0.55 each on average. These counts move charge from anions to cations, so they compare only between sites with like neighbours, and to about 0.03 electron. In our tests an imbalance of under 0.2 electron followed the gradient poorly."]}, "run_times": {"this_property": ["r²SCAN+rVV10 single point with electric field gradients (14 atoms, 96 k-points): 21 s on 4 vCPUs (AMD EPYC).", "r²SCAN+rVV10 single point (14 atoms, 96 k-points): 26 s on 4 vCPUs (AMD EPYC).", "Together these used 3.1 vCPU-minutes."]}}